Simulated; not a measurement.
{"material": "amorphous Si₁O₀.₄₄N₁.₀₄ on GaN", "family": "amorphous insulators on GaN and silicon carbide", "design": {"channel": "GaN", "host": "Si", "guest": "Si", "share": 0.2, "nitrogen": 0.7}, "what": "one periodic stack of amorphous Si₁O₀.₄₄N₁.₀₄ and GaN(0001), with two interfaces", "formula": "Ga120H18N182O26Si55", "method": "Quenched from the melt with the learned potential PET-MAD, and partly relaxed in r²SCAN with the channel's inner planes held. The barriers use this stack's line-up, HSE06 edges for the channel, and dielectric-dependent PBE0 edges for the vibrating glass. The channel is two mirrored halves, whose backs are capped with hydrogen and face each other across a gap.", "check_against_measurements": {"summary": "Barriers for holes were compared with 18 photoemission values from three groups, mostly of simple oxides on GaN. A change of insulator within one group's values was 0.63 eV off, against 1.03 eV for predicting no change, but among the metal oxides alone it was hardly better than predicting no change. Barriers for electrons failed the same check (1.6 eV off, no better than no change), and oxynitrides, the interface's own dipole and the other properties are unchecked.", "properties": {"barrier for holes": {"bar": "missed, with an error in a change of 0.63 eV, where 0.5 was allowed and predicting no change gives 1.03", "least_change_taken_as_resolved": "0.65 eV"}}, "failed": {"barrier for electrons": "an error in a change of 1.63 eV, against a bar of 0.50 and 1.60 for predicting no change"}}, "known_limit": "Against 12 measured cases on GaN and SiC, ten of this method's conduction edges were within about 0.8 eV, as often high as low. MgO's was about 3 eV too low, and that of an oxide of Al and Ti 1.5 eV too high. So a change in the barrier for electrons between insulators was no better than predicting none.", "caveats": ["By our own rule, a cell is partly crystallised if its cations' strongest Bragg peak is over half a perfect crystal's. Glassy ones have 0.15 to 0.4 of it, and some lie between.", "The hybrid's gaps of these glasses can miss those of real films by about 2 eV either way. Silica's is 9.9 eV against a measured 8.9 (Afanas'ev and Stesmans, 2000), and MgO's barriers on GaN are 2.3 eV for holes and 0.1 for electrons, against a measured 1.2 and 2.8 (Supardan and colleagues, 2019)."], "against_photoemission": "This very pair wasn't compared. In the check's Si₃N₄ on GaN, the barrier for holes is 0.53 eV above one group's measured value. Nitrogen moves the valence edge, and this design may miss by another amount.", "quench_ps": 13.8, "partly_crystallised": false, "strongest_bragg_peak_of_the_cations": 0.203, "barriers_ev": {"electrons": 2.389, "holes": 0.245}, "r2scan_gap_at_one_k_point_ev": 0.942, "largest_force_left_ev_angstrom": 0.097, "structure_from_learned_potential": {"lattice_angstrom": [[9.567, 5.524, 0.0], [-9.567, 5.524, 0.0], [0.0, 0.0, 46.923]], "sites_fractional": [["Ga", 0.0, 0.5023, 0.5969], ["Ga", 0.167, 0.8445, 0.5966], ["Ga", 0.0012, 0.0064, 0.5961], ["Ga", 0.1664, 0.333, 0.5991], ["Ga", 0.325, 0.6609, 0.5956], ["Ga", 0.3418, 0.1755, 0.5979], ["Ga", 0.5123, 0.5031, 0.602], ["Ga", 0.661, 0.834, 0.5975], ["Ga", 0.4987, 0.0071, 0.5967], ["Ga", 0.6766, 0.338, 0.5964], ["Ga", 0.8347, 0.6748, 0.5987], ["Ga", 0.8351, 0.1702, 0.5984], ["N", 0.1642, 0.6725, 0.5841], ["N", 0.3348, 0.0065, 0.5827], ["N", 0.1703, 0.1693, 0.5846], ["N", 0.3383, 0.4984, 0.5867], ["N", 0.4934, 0.8335, 0.5837], ["N", 0.5079, 0.3404, 0.5839], ["N", 0.6657, 0.6707, 0.5848], ["N", 0.8311, 0.0008, 0.5852], ["N", 0.6689, 0.1662, 0.5835], ["N", 0.8381, 0.5098, 0.5839], ["N", 0.9985, 0.8394, 0.5833], ["N", 0.0032, 0.3369, 0.5835], ["Ga", 0.1658, 0.6674, 0.5422], ["Ga", 0.3336, 0.0011, 0.5419], ["Ga", 0.1678, 0.1671, 0.5426], ["Ga", 0.3349, 0.4988, 0.5435], ["Ga", 0.4991, 0.8337, 0.5422], ["Ga", 0.501, 0.3347, 0.5428], ["Ga", 0.6659, 0.6661, 0.5431], ["Ga", 0.8327, 0.0001, 0.5427], ["Ga", 0.667, 0.1665, 0.5422], ["Ga", 0.834, 0.5017, 0.5424], ["Ga", 0.9993, 0.8335, 0.5421], ["Ga", 0.0007, 0.3337, 0.5424], ["N", 0.0, 0.5, 0.529], ["N", 0.1667, 0.8333, 0.529], ["N", 0.0, 0.0, 0.529], ["N", 0.1667, 0.3333, 0.529], ["N", 0.3333, 0.6667, 0.529], ["N", 0.3333, 0.1667, 0.529], ["N", 0.5, 0.5, 0.529], ["N", 0.6667, 0.8333, 0.529], ["N", 0.5, 0.0, 0.529], ["N", 0.6667, 0.3333, 0.529], ["N", 0.8333, 0.6667, 0.529], ["N", 0.8333, 0.1667, 0.529], ["Ga", 0.0, 0.5, 0.4872], ["Ga", 0.1667, 0.8333, 0.4872], ["Ga", 0.0, 0.0, 0.4872], ["Ga", 0.1667, 0.3333, 0.4872], ["Ga", 0.3333, 0.6667, 0.4872], ["Ga", 0.3333, 0.1667, 0.4872], ["Ga", 0.5, 0.5, 0.4872], ["Ga", 0.6667, 0.8333, 0.4872], ["Ga", 0.5, 0.0, 0.4872], ["Ga", 0.6667, 0.3333, 0.4872], ["Ga", 0.8333, 0.6667, 0.4872], ["Ga", 0.8333, 0.1667, 0.4872], ["N", 0.1667, 0.6667, 0.4736], ["N", 0.3333, 1.0, 0.4736], ["N", 0.1667, 0.1667, 0.4736], ["N", 0.3333, 0.5, 0.4736], ["N", 0.5, 0.8333, 0.4736], ["N", 0.5, 0.3333, 0.4736], ["N", 0.6667, 0.6667, 0.4736], ["N", 0.8333, 1.0, 0.4736], ["N", 0.6667, 0.1667, 0.4736], ["N", 0.8333, 0.5, 0.4736], ["N", 0.0, 0.8333, 0.4736], ["N", 1.0, 0.3333, 0.4736], ["Ga", 0.1667, 0.6667, 0.4319], ["Ga", 0.3333, 1.0, 0.4319], ["Ga", 0.1667, 0.1667, 0.4319], ["Ga", 0.3333, 0.5, 0.4319], ["Ga", 0.5, 0.8333, 0.4319], ["Ga", 0.5, 0.3333, 0.4319], ["Ga", 0.6667, 0.6667, 0.4319], ["Ga", 0.8333, 1.0, 0.4319], ["Ga", 0.6667, 0.1667, 0.4319], ["Ga", 0.8333, 0.5, 0.4319], ["Ga", 0.0, 0.8333, 0.4319], ["Ga", 1.0, 0.3333, 0.4319], ["N", 0.0, 0.5, 0.4183], ["N", 0.1667, 0.8333, 0.4183], ["N", 0.0, 0.0, 0.4183], ["N", 0.1667, 0.3333, 0.4183], ["N", 0.3333, 0.6667, 0.4183], ["N", 0.3333, 0.1667, 0.4183], ["N", 0.5, 0.5, 0.4183], ["N", 0.6667, 0.8333, 0.4183], ["N", 0.5, 0.0, 0.4183], ["N", 0.6667, 0.3333, 0.4183], ["N", 0.8333, 0.6667, 0.4183], ["N", 0.8333, 0.1667, 0.4183], ["Ga", 0.0, 0.5, 0.3766], ["Ga", 0.1667, 0.8333, 0.3766], ["Ga", 0.0, 0.0, 0.3766], ["Ga", 0.1667, 0.3333, 0.3766], ["Ga", 0.3333, 0.6667, 0.3766], ["Ga", 0.3333, 0.1667, 0.3766], ["Ga", 0.5, 0.5, 0.3766], ["Ga", 0.6667, 0.8333, 0.3766], ["Ga", 0.5, 0.0, 0.3766], ["Ga", 0.6667, 0.3333, 0.3766], ["Ga", 0.8333, 0.6667, 0.3766], ["Ga", 0.8333, 0.1667, 0.3766], ["N", 0.1667, 0.6667, 0.3629], ["N", 0.3333, 1.0, 0.3629], ["N", 0.1667, 0.1667, 0.3629], ["N", 0.3333, 0.5, 0.3629], ["N", 0.5, 0.8333, 0.3629], ["N", 0.5, 0.3333, 0.3629], ["N", 0.6667, 0.6667, 0.3629], ["N", 0.8333, 1.0, 0.3629], ["N", 0.6667, 0.1667, 0.3629], ["N", 0.8333, 0.5, 0.3629], ["N", 0.0, 0.8333, 0.3629], ["N", 1.0, 0.3333, 0.3629], ["H", 0.3333, 1.0, 0.3412], ["H", 0.1667, 0.1667, 0.3412], ["H", 0.3333, 0.5, 0.3412], ["H", 0.5, 0.8333, 0.3412], ["H", 0.6667, 0.6667, 0.3412], ["H", 0.6667, 0.1667, 0.3412], ["H", 0.8333, 0.5, 0.3412], ["H", 0.0, 0.8333, 0.3412], ["H", 1.0, 0.3333, 0.3412], ["Ga", 0.0039, 0.496, 0.006], ["Ga", 0.1712, 0.8353, 0.9969], ["Ga", 0.0088, 0.9999, 0.0007], ["Ga", 0.1745, 0.3339, 0.0004], ["Ga", 0.3399, 0.6713, 0.9958], ["Ga", 0.3417, 0.1675, 0.9997], ["Ga", 0.5043, 0.4969, 0.0023], ["Ga", 0.6733, 0.8258, 0.0009], ["Ga", 0.5156, 0.9972, 0.0014], ["Ga", 0.672, 0.325, 0.9958], ["Ga", 0.8397, 0.6642, 0.9994], ["Ga", 0.8403, 0.1609, 0.9999], ["N", 0.1701, 0.6674, 0.0115], ["N", 0.3414, 0.9974, 0.0119], ["N", 0.1729, 0.1656, 0.0147], ["N", 0.3392, 0.5035, 0.0126], ["N", 0.5039, 0.8241, 0.0153], ["N", 0.5093, 0.3316, 0.0129], ["N", 0.673, 0.6585, 0.0148], ["N", 0.8403, 0.995, 0.0135], ["N", 0.6787, 0.1709, 0.015], ["N", 0.8356, 0.495, 0.0125], ["N", 0.0039, 0.8315, 0.0136], ["N", 0.0073, 0.3316, 0.0144], ["Ga", 0.1696, 0.6691, 0.0549], ["Ga", 0.3345, 0.9995, 0.0544], ["Ga", 0.1674, 0.1663, 0.0557], ["Ga", 0.3341, 0.5017, 0.0548], ["Ga", 0.5002, 0.8318, 0.0555], ["Ga", 0.5017, 0.3324, 0.055], ["Ga", 0.6676, 0.6661, 0.0559], ["Ga", 0.8339, 0.9993, 0.0553], ["Ga", 0.6683, 0.168, 0.0554], ["Ga", 0.8312, 0.4986, 0.0552], ["Ga", 0.0004, 0.8332, 0.0551], ["Ga", 0.0004, 0.3314, 0.0562], ["N", 0.0, 0.5, 0.069], ["N", 0.1667, 0.8333, 0.069], ["N", 0.0, 0.0, 0.069], ["N", 0.1667, 0.3333, 0.069], ["N", 0.3333, 0.6667, 0.069], ["N", 0.3333, 0.1667, 0.069], ["N", 0.5, 0.5, 0.069], ["N", 0.6667, 0.8333, 0.069], ["N", 0.5, 0.0, 0.069], ["N", 0.6667, 0.3333, 0.069], ["N", 0.8333, 0.6667, 0.069], ["N", 0.8333, 0.1667, 0.069], ["Ga", 0.0, 0.5, 0.1107], ["Ga", 0.1667, 0.8333, 0.1107], ["Ga", 0.0, 0.0, 0.1107], ["Ga", 0.1667, 0.3333, 0.1107], ["Ga", 0.3333, 0.6667, 0.1107], ["Ga", 0.3333, 0.1667, 0.1107], ["Ga", 0.5, 0.5, 0.1107], ["Ga", 0.6667, 0.8333, 0.1107], ["Ga", 0.5, 0.0, 0.1107], ["Ga", 0.6667, 0.3333, 0.1107], ["Ga", 0.8333, 0.6667, 0.1107], ["Ga", 0.8333, 0.1667, 0.1107], ["N", 0.1667, 0.6667, 0.1243], ["N", 0.3333, 1.0, 0.1243], ["N", 0.1667, 0.1667, 0.1243], ["N", 0.3333, 0.5, 0.1243], ["N", 0.5, 0.8333, 0.1243], ["N", 0.5, 0.3333, 0.1243], ["N", 0.6667, 0.6667, 0.1243], ["N", 0.8333, 1.0, 0.1243], ["N", 0.6667, 0.1667, 0.1243], ["N", 0.8333, 0.5, 0.1243], ["N", 0.0, 0.8333, 0.1243], ["N", 1.0, 0.3333, 0.1243], ["Ga", 0.1667, 0.6667, 0.166], ["Ga", 0.3333, 1.0, 0.166], ["Ga", 0.1667, 0.1667, 0.166], ["Ga", 0.3333, 0.5, 0.166], ["Ga", 0.5, 0.8333, 0.166], ["Ga", 0.5, 0.3333, 0.166], ["Ga", 0.6667, 0.6667, 0.166], ["Ga", 0.8333, 1.0, 0.166], ["Ga", 0.6667, 0.1667, 0.166], ["Ga", 0.8333, 0.5, 0.166], ["Ga", 0.0, 0.8333, 0.166], ["Ga", 1.0, 0.3333, 0.166], ["N", 0.0, 0.5, 0.1797], ["N", 0.1667, 0.8333, 0.1797], ["N", 0.0, 0.0, 0.1797], ["N", 0.1667, 0.3333, 0.1797], ["N", 0.3333, 0.6667, 0.1797], ["N", 0.3333, 0.1667, 0.1797], ["N", 0.5, 0.5, 0.1797], ["N", 0.6667, 0.8333, 0.1797], ["N", 0.5, 0.0, 0.1797], ["N", 0.6667, 0.3333, 0.1797], ["N", 0.8333, 0.6667, 0.1797], ["N", 0.8333, 0.1667, 0.1797], ["Ga", 0.0, 0.5, 0.2214], ["Ga", 0.1667, 0.8333, 0.2214], ["Ga", 0.0, 0.0, 0.2214], ["Ga", 0.1667, 0.3333, 0.2214], ["Ga", 0.3333, 0.6667, 0.2214], ["Ga", 0.3333, 0.1667, 0.2214], ["Ga", 0.5, 0.5, 0.2214], ["Ga", 0.6667, 0.8333, 0.2214], ["Ga", 0.5, 0.0, 0.2214], ["Ga", 0.6667, 0.3333, 0.2214], ["Ga", 0.8333, 0.6667, 0.2214], ["Ga", 0.8333, 0.1667, 0.2214], ["N", 0.1667, 0.6667, 0.235], ["N", 0.3333, 1.0, 0.235], ["N", 0.1667, 0.1667, 0.235], ["N", 0.3333, 0.5, 0.235], ["N", 0.5, 0.8333, 0.235], ["N", 0.5, 0.3333, 0.235], ["N", 0.6667, 0.6667, 0.235], ["N", 0.8333, 1.0, 0.235], ["N", 0.6667, 0.1667, 0.235], ["N", 0.8333, 0.5, 0.235], ["N", 0.0, 0.8333, 0.235], ["N", 1.0, 0.3333, 0.235], ["H", 0.3333, 1.0, 0.2568], ["H", 0.1667, 0.1667, 0.2568], ["H", 0.3333, 0.5, 0.2568], ["H", 0.5, 0.8333, 0.2568], ["H", 0.6667, 0.6667, 0.2568], ["H", 0.6667, 0.1667, 0.2568], ["H", 0.8333, 0.5, 0.2568], ["H", 0.0, 0.8333, 0.2568], ["H", 1.0, 0.3333, 0.2568], ["N", 0.5375, 0.3121, 0.9015], ["N", 0.2839, 0.5103, 0.77], ["N", 0.4238, 0.1779, 0.7382], ["N", 0.3753, 0.7363, 0.9581], ["O", 0.9985, 0.2098, 0.6865], ["Si", 0.6669, 0.6344, 0.9485], ["N", 0.8029, 0.0637, 0.8802], ["N", 0.8825, 0.1818, 0.9589], ["O", 0.338, 0.0201, 0.8144], ["N", 0.9388, 0.7165, 0.8288], ["N", 0.6997, 0.3294, 0.6364], ["Si", 0.1606, 0.9718, 0.7018], ["Si", 0.901, 0.1324, 0.7697], ["N", 0.6785, 0.2792, 0.9569], ["O", 0.2099, 0.6799, 0.7423], ["Si", 0.4723, 0.608, 0.761], ["O", 0.2245, 0.2306, 0.7641], ["Si", 0.9622, 0.4823, 0.9044], ["Si", 0.7562, 0.9231, 0.8584], ["Si", 0.5098, 0.0624, 0.8128], ["N", 0.6137, 0.9977, 0.9687], ["N", 0.7633, 0.5665, 0.8694], ["N", 0.0004, 0.4897, 0.6384], ["N", 0.7714, 0.5614, 0.6872], ["Si", 0.351, 0.2069, 0.8956], ["Si", 0.3332, 0.334, 0.9473], ["Si", 0.1768, 0.8726, 0.895], ["Si", 0.2555, 0.1376, 0.7431], ["N", 0.9799, 0.2374, 0.7996], ["N", 0.292, 0.7199, 0.844], ["N", 0.2731, 0.331, 0.8175], ["N", 0.3924, 0.1825, 0.6372], ["Si", 0.8871, 0.7037, 0.7071], ["Si", 0.308, 0.3758, 0.7819], ["N", 0.5402, 0.8593, 0.9167], ["O", 0.1491, 0.669, 0.684], ["N", 0.7705, 0.5499, 0.7783], ["Si", 0.8326, 0.7153, 0.8904], ["O", 0.0423, 0.221, 0.8569], ["O", 0.9921, 0.0205, 0.6423], ["Si", 0.7045, 0.0359, 0.7369], ["Si", 0.9443, 0.2916, 0.7086], ["N", 0.9508, 0.8367, 0.7836], ["N", 0.9853, 0.4812, 0.7741], ["N", 0.1321, 0.9611, 0.7379], ["N", 0.2577, 0.7888, 0.9046], ["N", 0.3275, 0.1809, 0.9595], ["N", 0.5696, 0.4889, 0.6409], ["N", 0.7325, 0.9887, 0.7705], ["Si", 0.4537, 0.8181, 0.8401], ["O", 0.5822, 0.0748, 0.7355], ["Si", 0.8524, 0.4934, 0.7539], ["Si", 0.4109, 0.174, 0.7017], ["Si", 0.328, 0.0126, 0.6488], ["N", 0.4749, 0.4521, 0.7695], ["O", 0.9848, 0.0564, 0.7588], ["Si", 0.6577, 0.2873, 0.9203], ["N", 0.8379, 0.3351, 0.6874], ["N", 0.6528, 0.7694, 0.961], ["Si", 0.1895, 0.027, 0.946], ["O", 0.1809, 0.9112, 0.8611], ["Si", 0.1655, 0.5678, 0.8543], ["Si", 0.0977, 0.6108, 0.7161], ["Si", 0.0306, 0.1876, 0.9472], ["N", 0.5261, 0.9077, 0.8091], ["N", 0.0777, 0.4472, 0.7218], ["Si", 0.0947, 0.2093, 0.8253], ["Si", 0.946, 0.8902, 0.8184], ["Si", 0.6093, 0.5311, 0.7923], ["O", 0.0191, 0.5791, 0.9339], ["O", 0.5043, 0.4796, 0.958], ["O", 0.1457, 0.2958, 0.6377], ["O", 0.0997, 0.478, 0.8249], ["N", 0.7981, 0.9096, 0.8232], ["Si", 0.8897, 0.5595, 0.8492], ["Si", 0.5495, 0.3234, 0.6489], ["Si", 0.3584, 0.7402, 0.9206], ["Si", 0.6592, 0.8712, 0.7976], ["N", 0.6597, 0.1361, 0.9141], ["N", 0.0935, 0.0456, 0.8254], ["Si", 0.7148, 0.1448, 0.9498], ["N", 0.8648, 0.1922, 0.7382], ["N", 0.5896, 0.1644, 0.8411], ["Si", 0.6336, 0.9937, 0.8942], ["Si", 0.4578, 0.8234, 0.6413], ["O", 0.0294, 0.156, 0.9133], ["Si", 0.724, 0.3925, 0.6994], ["N", 0.8255, 0.6511, 0.9583], ["O", 0.6752, 0.6197, 0.9117], ["O", 0.7972, 0.4231, 0.9078], ["N", 0.5921, 0.6904, 0.791], ["N", 0.014, 0.8474, 0.6859], ["Si", 0.5814, 0.2073, 0.7518], ["Si", 0.6036, 0.4752, 0.886], ["Si", 0.5526, 0.8421, 0.9521], ["O", 0.5967, 0.8202, 0.6357], ["Si", 0.147, 0.6083, 0.6529], ["N", 0.5546, 0.2956, 0.6855], ["Si", 0.7048, 0.6235, 0.6601], ["N", 0.1841, 0.3303, 0.96], ["N", 0.9552, 0.6223, 0.7282], ["Si", 0.9608, 0.3919, 0.8068], ["N", 0.8482, 0.7285, 0.6378], ["N", 0.3165, 0.0093, 0.6859], ["N", 0.585, 0.8755, 0.8632], ["N", 0.5994, 0.2023, 0.7874], ["N", 0.2395, 0.0416, 0.9105], ["N", 0.1596, 0.8951, 0.6358], ["Si", 0.671, 0.777, 0.7137], ["Si", 0.652, 0.3053, 0.8201], ["Si", 0.0006, 0.8674, 0.6497], ["N", 0.1286, 0.8555, 0.958], ["N", 0.9883, 0.7758, 0.9067], ["N", 0.4693, 0.4818, 0.8679], ["O", 0.7007, 0.9396, 0.7107], ["N", 0.7148, 0.3623, 0.7361], ["N", 0.5232, 0.6843, 0.7306], ["N", 0.0179, 0.5615, 0.8708], ["Si", 0.9087, 0.6783, 0.7945], ["O", 0.8209, 0.8361, 0.8746], ["Si", 0.2443, 0.0421, 0.8393], ["O", 0.9782, 0.3443, 0.9014], ["Si", 0.4122, 0.357, 0.8401], ["N", 0.4512, 0.9681, 0.6379], ["Si", 0.1496, 0.5202, 0.7555], ["Si", 0.9886, 0.7121, 0.9407], ["Si", 0.9628, 0.9056, 0.7507], ["Si", 0.8431, 0.3308, 0.6503], ["N", 0.3354, 0.1977, 0.8584], ["O", 0.2178, 0.4704, 0.8705], ["Si", 0.3374, 0.4734, 0.8907], ["O", 0.0445, 0.0438, 0.9584], ["N", 0.3148, 0.331, 0.9109], ["O", 0.3645, 0.5953, 0.9125], ["O", 0.2445, 0.1643, 0.7063], ["Si", 0.9628, 0.2015, 0.8875], ["N", 0.569, 0.4114, 0.8207], ["N", 0.834, 0.4189, 0.8247], ["O", 0.6744, 0.7269, 0.6806], ["N", 0.83, 0.7923, 0.7285], ["N", 0.3055, 0.6716, 0.6388], ["Si", 0.0004, 0.1811, 0.6521], ["N", 0.8623, 0.1929, 0.6384]]}, "structure_after_r2scan": {"lattice_angstrom": [[9.567, 5.524, 0.0], [-9.567, 5.524, 0.0], [0.0, 0.0, 46.923]], "sites_fractional": [["Ga", 0.9963, 0.4988, 0.5972], ["Ga", 0.1624, 0.8414, 0.597], ["Ga", 0.9979, 0.0037, 0.5968], ["Ga", 0.1622, 0.3297, 0.5994], ["Ga", 0.3223, 0.6591, 0.5963], ["Ga", 0.338, 0.172, 0.598], ["Ga", 0.508, 0.4996, 0.602], ["Ga", 0.6569, 0.8312, 0.5978], ["Ga", 0.4942, 0.0026, 0.5973], ["Ga", 0.672, 0.3347, 0.5967], ["Ga", 0.8303, 0.6717, 0.5989], ["Ga", 0.8312, 0.1676, 0.5985], ["N", 0.1611, 0.6696, 0.5844], ["N", 0.331, 0.003, 0.5829], ["N", 0.1669, 0.1665, 0.5847], ["N", 0.3343, 0.496, 0.5869], ["N", 0.4902, 0.8311, 0.5837], ["N", 0.5041, 0.3372, 0.5839], ["N", 0.6619, 0.668, 0.5848], ["N", 0.828, 0.9983, 0.5853], ["N", 0.6647, 0.1631, 0.5837], ["N", 0.8344, 0.5068, 0.584], ["N", 0.9946, 0.8366, 0.5834], ["N", 1.0, 0.3342, 0.5835], ["Ga", 0.1655, 0.6672, 0.5425], ["Ga", 0.3334, 0.0007, 0.5421], ["Ga", 0.1673, 0.1668, 0.5428], ["Ga", 0.3342, 0.4985, 0.5437], ["Ga", 0.4987, 0.8335, 0.5423], ["Ga", 0.5006, 0.3344, 0.5428], ["Ga", 0.6655, 0.666, 0.5433], ["Ga", 0.8324, 0.9998, 0.5429], ["Ga", 0.6664, 0.1659, 0.5424], ["Ga", 0.8337, 0.5014, 0.5426], ["Ga", 0.9988, 0.8334, 0.5423], ["Ga", 0.0004, 0.3335, 0.5425], ["N", 0.0, 0.5, 0.529], ["N", 0.1667, 0.8333, 0.529], ["N", 0.0, 0.0, 0.529], ["N", 0.1667, 0.3333, 0.529], ["N", 0.3333, 0.6667, 0.529], ["N", 0.3333, 0.1667, 0.529], ["N", 0.5, 0.5, 0.529], ["N", 0.6667, 0.8333, 0.529], ["N", 0.5, 0.0, 0.529], ["N", 0.6667, 0.3333, 0.529], ["N", 0.8333, 0.6667, 0.529], ["N", 0.8333, 0.1667, 0.529], ["Ga", 0.0, 0.5, 0.4872], ["Ga", 0.1667, 0.8333, 0.4872], ["Ga", 0.0, 0.0, 0.4872], ["Ga", 0.1667, 0.3333, 0.4872], ["Ga", 0.3333, 0.6667, 0.4872], ["Ga", 0.3333, 0.1667, 0.4872], ["Ga", 0.5, 0.5, 0.4872], ["Ga", 0.6667, 0.8333, 0.4872], ["Ga", 0.5, 0.0, 0.4872], ["Ga", 0.6667, 0.3333, 0.4872], ["Ga", 0.8333, 0.6667, 0.4872], ["Ga", 0.8333, 0.1667, 0.4872], ["N", 0.1667, 0.6667, 0.4736], ["N", 0.3333, 1.0, 0.4736], ["N", 0.1667, 0.1667, 0.4736], ["N", 0.3333, 0.5, 0.4736], ["N", 0.5, 0.8333, 0.4736], ["N", 0.5, 0.3333, 0.4736], ["N", 0.6667, 0.6667, 0.4736], ["N", 0.8333, 1.0, 0.4736], ["N", 0.6667, 0.1667, 0.4736], ["N", 0.8333, 0.5, 0.4736], ["N", 0.0, 0.8333, 0.4736], ["N", 1.0, 0.3333, 0.4736], ["Ga", 0.1667, 0.6667, 0.4319], ["Ga", 0.3333, 1.0, 0.4319], ["Ga", 0.1667, 0.1667, 0.4319], ["Ga", 0.3333, 0.5, 0.4319], ["Ga", 0.5, 0.8333, 0.4319], ["Ga", 0.5, 0.3333, 0.4319], ["Ga", 0.6667, 0.6667, 0.4319], ["Ga", 0.8333, 1.0, 0.4319], ["Ga", 0.6667, 0.1667, 0.4319], ["Ga", 0.8333, 0.5, 0.4319], ["Ga", 0.0, 0.8333, 0.4319], ["Ga", 1.0, 0.3333, 0.4319], ["N", 0.0, 0.5, 0.4183], ["N", 0.1667, 0.8333, 0.4183], ["N", 0.0, 0.0, 0.4183], ["N", 0.1667, 0.3333, 0.4183], ["N", 0.3333, 0.6667, 0.4183], ["N", 0.3333, 0.1667, 0.4183], ["N", 0.5, 0.5, 0.4183], ["N", 0.6667, 0.8333, 0.4183], ["N", 0.5, 0.0, 0.4183], ["N", 0.6667, 0.3333, 0.4183], ["N", 0.8333, 0.6667, 0.4183], ["N", 0.8333, 0.1667, 0.4183], ["Ga", 0.0, 0.5, 0.3766], ["Ga", 0.1667, 0.8333, 0.3766], ["Ga", 0.0, 0.0, 0.3766], ["Ga", 0.1667, 0.3333, 0.3766], ["Ga", 0.3333, 0.6667, 0.3766], ["Ga", 0.3333, 0.1667, 0.3766], ["Ga", 0.5, 0.5, 0.3766], ["Ga", 0.6667, 0.8333, 0.3766], ["Ga", 0.5, 0.0, 0.3766], ["Ga", 0.6667, 0.3333, 0.3766], ["Ga", 0.8333, 0.6667, 0.3766], ["Ga", 0.8333, 0.1667, 0.3766], ["N", 0.1667, 0.6667, 0.3629], ["N", 0.3333, 1.0, 0.3629], ["N", 0.1667, 0.1667, 0.3629], ["N", 0.3333, 0.5, 0.3629], ["N", 0.5, 0.8333, 0.3629], ["N", 0.5, 0.3333, 0.3629], ["N", 0.6667, 0.6667, 0.3629], ["N", 0.8333, 1.0, 0.3629], ["N", 0.6667, 0.1667, 0.3629], ["N", 0.8333, 0.5, 0.3629], ["N", 0.0, 0.8333, 0.3629], ["N", 1.0, 0.3333, 0.3629], ["H", 0.3333, 1.0, 0.3412], ["H", 0.1667, 0.1667, 0.3412], ["H", 0.3333, 0.5, 0.3412], ["H", 0.5, 0.8333, 0.3412], ["H", 0.6667, 0.6667, 0.3412], ["H", 0.6667, 0.1667, 0.3412], ["H", 0.8333, 0.5, 0.3412], ["H", 0.0, 0.8333, 0.3412], ["H", 1.0, 0.3333, 0.3412], ["Ga", 0.0012, 0.4976, 0.0055], ["Ga", 0.1681, 0.8373, 0.9968], ["Ga", 0.0058, 0.0021, 0.0006], ["Ga", 0.1712, 0.3355, 0.0005], ["Ga", 0.3368, 0.6737, 0.9959], ["Ga", 0.3386, 0.1696, 0.9996], ["Ga", 0.5012, 0.4987, 0.002], ["Ga", 0.6697, 0.8277, 0.0008], ["Ga", 0.5126, 0.9995, 0.0016], ["Ga", 0.669, 0.3274, 0.996], ["Ga", 0.8367, 0.6669, 0.9994], ["Ga", 0.8368, 0.1632, 1.0], ["N", 0.1675, 0.6692, 0.0117], ["N", 0.3388, 0.9997, 0.0118], ["N", 0.1703, 0.1673, 0.0148], ["N", 0.3367, 0.5051, 0.0127], ["N", 0.5016, 0.8266, 0.0153], ["N", 0.5065, 0.3337, 0.0129], ["N", 0.6699, 0.6607, 0.0147], ["N", 0.8373, 0.9968, 0.0134], ["N", 0.6762, 0.1731, 0.0151], ["N", 0.8335, 0.4975, 0.0125], ["N", 0.0015, 0.8339, 0.0137], ["N", 0.0044, 0.3333, 0.0145], ["Ga", 0.1691, 0.6692, 0.0548], ["Ga", 0.334, 0.9999, 0.0543], ["Ga", 0.1671, 0.1665, 0.0556], ["Ga", 0.3339, 0.5019, 0.0547], ["Ga", 0.5, 0.832, 0.0555], ["Ga", 0.5013, 0.3328, 0.0548], ["Ga", 0.6672, 0.6662, 0.0557], ["Ga", 0.8337, 0.9994, 0.0552], ["Ga", 0.6681, 0.1682, 0.0554], ["Ga", 0.8311, 0.4989, 0.055], ["Ga", 0.0001, 0.8336, 0.055], ["Ga", 0.0003, 0.332, 0.0561], ["N", 0.0, 0.5, 0.069], ["N", 0.1667, 0.8333, 0.069], ["N", 0.0, 0.0, 0.069], ["N", 0.1667, 0.3333, 0.069], ["N", 0.3333, 0.6667, 0.069], ["N", 0.3333, 0.1667, 0.069], ["N", 0.5, 0.5, 0.069], ["N", 0.6667, 0.8333, 0.069], ["N", 0.5, 0.0, 0.069], ["N", 0.6667, 0.3333, 0.069], ["N", 0.8333, 0.6667, 0.069], ["N", 0.8333, 0.1667, 0.069], ["Ga", 0.0, 0.5, 0.1107], ["Ga", 0.1667, 0.8333, 0.1107], ["Ga", 0.0, 0.0, 0.1107], ["Ga", 0.1667, 0.3333, 0.1107], ["Ga", 0.3333, 0.6667, 0.1107], ["Ga", 0.3333, 0.1667, 0.1107], ["Ga", 0.5, 0.5, 0.1107], ["Ga", 0.6667, 0.8333, 0.1107], ["Ga", 0.5, 0.0, 0.1107], ["Ga", 0.6667, 0.3333, 0.1107], ["Ga", 0.8333, 0.6667, 0.1107], ["Ga", 0.8333, 0.1667, 0.1107], ["N", 0.1667, 0.6667, 0.1243], ["N", 0.3333, 1.0, 0.1243], ["N", 0.1667, 0.1667, 0.1243], ["N", 0.3333, 0.5, 0.1243], ["N", 0.5, 0.8333, 0.1243], ["N", 0.5, 0.3333, 0.1243], ["N", 0.6667, 0.6667, 0.1243], ["N", 0.8333, 1.0, 0.1243], ["N", 0.6667, 0.1667, 0.1243], ["N", 0.8333, 0.5, 0.1243], ["N", 0.0, 0.8333, 0.1243], ["N", 1.0, 0.3333, 0.1243], ["Ga", 0.1667, 0.6667, 0.166], ["Ga", 0.3333, 1.0, 0.166], ["Ga", 0.1667, 0.1667, 0.166], ["Ga", 0.3333, 0.5, 0.166], ["Ga", 0.5, 0.8333, 0.166], ["Ga", 0.5, 0.3333, 0.166], ["Ga", 0.6667, 0.6667, 0.166], ["Ga", 0.8333, 1.0, 0.166], ["Ga", 0.6667, 0.1667, 0.166], ["Ga", 0.8333, 0.5, 0.166], ["Ga", 0.0, 0.8333, 0.166], ["Ga", 1.0, 0.3333, 0.166], ["N", 0.0, 0.5, 0.1797], ["N", 0.1667, 0.8333, 0.1797], ["N", 0.0, 0.0, 0.1797], ["N", 0.1667, 0.3333, 0.1797], ["N", 0.3333, 0.6667, 0.1797], ["N", 0.3333, 0.1667, 0.1797], ["N", 0.5, 0.5, 0.1797], ["N", 0.6667, 0.8333, 0.1797], ["N", 0.5, 0.0, 0.1797], ["N", 0.6667, 0.3333, 0.1797], ["N", 0.8333, 0.6667, 0.1797], ["N", 0.8333, 0.1667, 0.1797], ["Ga", 0.0, 0.5, 0.2214], ["Ga", 0.1667, 0.8333, 0.2214], ["Ga", 0.0, 0.0, 0.2214], ["Ga", 0.1667, 0.3333, 0.2214], ["Ga", 0.3333, 0.6667, 0.2214], ["Ga", 0.3333, 0.1667, 0.2214], ["Ga", 0.5, 0.5, 0.2214], ["Ga", 0.6667, 0.8333, 0.2214], ["Ga", 0.5, 0.0, 0.2214], ["Ga", 0.6667, 0.3333, 0.2214], ["Ga", 0.8333, 0.6667, 0.2214], ["Ga", 0.8333, 0.1667, 0.2214], ["N", 0.1667, 0.6667, 0.235], ["N", 0.3333, 1.0, 0.235], ["N", 0.1667, 0.1667, 0.235], ["N", 0.3333, 0.5, 0.235], ["N", 0.5, 0.8333, 0.235], ["N", 0.5, 0.3333, 0.235], ["N", 0.6667, 0.6667, 0.235], ["N", 0.8333, 1.0, 0.235], ["N", 0.6667, 0.1667, 0.235], ["N", 0.8333, 0.5, 0.235], ["N", 0.0, 0.8333, 0.235], ["N", 1.0, 0.3333, 0.235], ["H", 0.3333, 1.0, 0.2568], ["H", 0.1667, 0.1667, 0.2568], ["H", 0.3333, 0.5, 0.2568], ["H", 0.5, 0.8333, 0.2568], ["H", 0.6667, 0.6667, 0.2568], ["H", 0.6667, 0.1667, 0.2568], ["H", 0.8333, 0.5, 0.2568], ["H", 0.0, 0.8333, 0.2568], ["H", 1.0, 0.3333, 0.2568], ["N", 0.5275, 0.3144, 0.9019], ["N", 0.2709, 0.5021, 0.7695], ["N", 0.4134, 0.1749, 0.7384], ["N", 0.3677, 0.7391, 0.9583], ["O", 0.99, 0.2071, 0.6866], ["Si", 0.6606, 0.638, 0.9484], ["N", 0.7932, 0.0659, 0.8802], ["N", 0.875, 0.1848, 0.9593], ["O", 0.3243, 0.0185, 0.8144], ["N", 0.9257, 0.7139, 0.8291], ["N", 0.6916, 0.3246, 0.6366], ["Si", 0.1499, 0.9668, 0.7022], ["Si", 0.8872, 0.1281, 0.7698], ["N", 0.6699, 0.2813, 0.9571], ["O", 0.1979, 0.6742, 0.7427], ["Si", 0.4594, 0.6016, 0.7608], ["O", 0.215, 0.2206, 0.766], ["Si", 0.9517, 0.4838, 0.9046], ["Si", 0.7444, 0.9247, 0.8583], ["Si", 0.4956, 0.0589, 0.8128], ["N", 0.606, 0.0006, 0.9685], ["N", 0.7519, 0.5677, 0.8697], ["N", 0.993, 0.4851, 0.6386], ["N", 0.7606, 0.5564, 0.6876], ["Si", 0.3415, 0.2078, 0.8956], ["Si", 0.3244, 0.3348, 0.9472], ["Si", 0.1682, 0.8739, 0.895], ["Si", 0.2452, 0.1331, 0.7436], ["N", 0.9663, 0.2339, 0.7998], ["N", 0.2795, 0.7178, 0.8437], ["N", 0.2614, 0.3301, 0.8179], ["N", 0.3849, 0.1772, 0.6372], ["Si", 0.8761, 0.6992, 0.7075], ["Si", 0.2976, 0.3709, 0.7823], ["N", 0.53, 0.8634, 0.9168], ["O", 0.1391, 0.6623, 0.6845], ["N", 0.7592, 0.5475, 0.7784], ["Si", 0.8225, 0.7174, 0.8904], ["O", 0.0332, 0.222, 0.8572], ["O", 0.9857, 0.0164, 0.6425], ["Si", 0.6908, 0.0302, 0.737], ["Si", 0.9327, 0.2867, 0.7089], ["N", 0.9383, 0.8348, 0.7838], ["N", 0.9723, 0.4755, 0.7745], ["N", 0.1201, 0.9578, 0.7381], ["N", 0.2458, 0.787, 0.9045], ["N", 0.3196, 0.1827, 0.9595], ["N", 0.5616, 0.4837, 0.6411], ["N", 0.719, 0.984, 0.7704], ["Si", 0.4411, 0.8173, 0.8403], ["O", 0.5691, 0.0701, 0.7356], ["Si", 0.8409, 0.4898, 0.7544], ["Si", 0.4003, 0.1704, 0.702], ["Si", 0.3195, 0.0072, 0.6493], ["N", 0.4638, 0.4475, 0.7696], ["O", 0.9726, 0.0541, 0.7587], ["Si", 0.6485, 0.2902, 0.9204], ["N", 0.8271, 0.33, 0.6875], ["N", 0.6457, 0.7726, 0.961], ["Si", 0.1812, 0.0285, 0.946], ["O", 0.1691, 0.9108, 0.8612], ["Si", 0.1527, 0.5668, 0.8546], ["Si", 0.0857, 0.605, 0.7166], ["Si", 0.0223, 0.1904, 0.9472], ["N", 0.5126, 0.9049, 0.809], ["N", 0.0645, 0.4417, 0.7222], ["Si", 0.0824, 0.2079, 0.8255], ["Si", 0.933, 0.8892, 0.8185], ["Si", 0.5981, 0.5283, 0.7926], ["O", 0.0096, 0.5799, 0.9344], ["O", 0.497, 0.4817, 0.9585], ["O", 0.1377, 0.2903, 0.6377], ["O", 0.0862, 0.4742, 0.8255], ["N", 0.7842, 0.9073, 0.8233], ["Si", 0.8763, 0.5577, 0.8493], ["Si", 0.541, 0.3182, 0.6491], ["Si", 0.3493, 0.7424, 0.9206], ["Si", 0.6451, 0.8665, 0.7976], ["N", 0.6508, 0.1394, 0.9143], ["N", 0.0807, 0.0445, 0.8258], ["Si", 0.7067, 0.1476, 0.9497], ["N", 0.8509, 0.1858, 0.738], ["N", 0.5747, 0.1599, 0.8413], ["Si", 0.6245, 0.997, 0.8941], ["Si", 0.4517, 0.8185, 0.6429], ["O", 0.02, 0.1579, 0.9134], ["Si", 0.7139, 0.3878, 0.6998], ["N", 0.819, 0.6549, 0.9585], ["O", 0.6656, 0.6215, 0.9121], ["O", 0.7874, 0.4274, 0.9086], ["N", 0.5795, 0.6866, 0.7907], ["N", 0.0044, 0.8419, 0.6861], ["Si", 0.5706, 0.2037, 0.7521], ["Si", 0.5926, 0.477, 0.8861], ["Si", 0.5446, 0.845, 0.9519], ["O", 0.5894, 0.8162, 0.6355], ["Si", 0.1399, 0.6029, 0.6534], ["N", 0.5447, 0.2905, 0.6856], ["Si", 0.6956, 0.6184, 0.6604], ["N", 0.1764, 0.3321, 0.9602], ["N", 0.9442, 0.618, 0.7284], ["Si", 0.9477, 0.3883, 0.8073], ["N", 0.8397, 0.7233, 0.638], ["N", 0.3058, 0.0058, 0.6861], ["N", 0.5735, 0.8802, 0.8633], ["N", 0.5868, 0.199, 0.7877], ["N", 0.2305, 0.0429, 0.9106], ["N", 0.1516, 0.8909, 0.636], ["Si", 0.6598, 0.7724, 0.7137], ["Si", 0.6382, 0.3017, 0.8206], ["Si", 0.9921, 0.8619, 0.6501], ["N", 0.121, 0.858, 0.9582], ["N", 0.9787, 0.7782, 0.9068], ["N", 0.4572, 0.4822, 0.8681], ["O", 0.6853, 0.9333, 0.7107], ["N", 0.7039, 0.3582, 0.7363], ["N", 0.5105, 0.6767, 0.7301], ["N", 0.0046, 0.56, 0.871], ["Si", 0.8961, 0.6767, 0.7949], ["O", 0.806, 0.8364, 0.8751], ["Si", 0.2317, 0.0417, 0.8394], ["O", 0.9647, 0.3437, 0.902], ["Si", 0.4002, 0.3565, 0.8405], ["N", 0.4422, 0.9614, 0.6382], ["Si", 0.1362, 0.5147, 0.7562], ["Si", 0.9816, 0.7146, 0.9405], ["Si", 0.951, 0.9032, 0.751], ["Si", 0.8354, 0.3269, 0.6506], ["N", 0.3241, 0.1971, 0.8586], ["O", 0.2048, 0.4707, 0.8714], ["Si", 0.3261, 0.4743, 0.891], ["O", 0.0366, 0.0461, 0.9586], ["N", 0.3043, 0.3316, 0.911], ["O", 0.3566, 0.5977, 0.9126], ["O", 0.2351, 0.1606, 0.7067], ["Si", 0.9529, 0.2033, 0.8876], ["N", 0.557, 0.4095, 0.8212], ["N", 0.8201, 0.4148, 0.8251], ["O", 0.6655, 0.7227, 0.6806], ["N", 0.819, 0.7892, 0.7284], ["N", 0.2991, 0.6667, 0.6394], ["Si", 0.9925, 0.1773, 0.6524], ["N", 0.8548, 0.1887, 0.6385]]}, "definitions": "The barrier for holes is the channel's valence edge less the insulator's, and that for electrons is the insulator's conduction edge less the channel's. By our own rule, the glass's valence edge passes over one filled level for every 20 anions, which in oxides usually puts it 0.2 to 0.7 eV under the highest, and with nitrogen can put it further. Its conduction edge passes over up to as many empty levels that are spread over fewer than ten atoms.", "run_times": ["r²SCAN and HSE06 on the channel's crystal (4 atoms): 11 s on 16 vCPUs (Intel Xeon).", "melt, quench and vibrations of the glass with PET-MAD, 6 runs (129 atoms): 2,822 to 3,154 s each on 4 vCPUs (AMD EPYC).", "r²SCAN relaxation of the glass in the DFT code, 5 runs (129 atoms): 83 to 142 s each on 16 vCPUs (AMD EPYC, Intel Xeon).", "levels of the glass in the DFT code, once with HSE06 and twice with dielectric-dependent PBE0, 5 runs (129 atoms): 141 to 441 s each on 16 vCPUs (AMD EPYC, Intel Xeon).", "r²SCAN relaxation of the glass in the DFT code, with no result: 363 s on 16 vCPUs (Intel Xeon).", "melt and quench of the insulator on the channel with PET-MAD, 10 runs (311 atoms): 943 to 1,891 s each on 16 vCPUs (AMD EPYC, Intel Xeon).", "r²SCAN relaxation of the stack in the DFT code, 10 runs (401 atoms): 306 to 1,859 s each on 16 vCPUs (AMD EPYC, Intel Xeon)."]}